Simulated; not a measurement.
{"formula": "Sn3GeO5", "space_group": "P2_1", "property": "electric field gradients and quadrupole couplings", "method": {"name": "r²SCAN", "program": "dft", "known_error": "In our tests on 74 crystals, 83 quadrupole couplings of various elements lay typically 10% from the measured ones, and within 25% four times in five, though small ones can be far off."}, "notes": ["The gradients are for atoms at rest. Vzz is the tensor's principal value of largest size. A coupling is the size of eQVzz/h, for the isotope's tabulated quadrupole moment Q (Stone, IAEA, INDC(NDS)-0833, 2021). A site's number counts its element's sites in the structure's order.", "Spin–orbit coupling is left out, which can move the gradients at and beside Sn. In our tests it moved some heavy elements' by next to nothing, and Bi's in Bi₂Se₃ by over half.", "The remaining notes are on the crystal's structure and ground state.", "The gap in r²SCAN is typically 20 to 30% too narrow, by our tests."], "caution": "Some of these results are doubtful; see the notes after them.", "structure": {"cell": {"a": 5.392, "b": 10.031, "c": 5.498, "beta": 93.49}, "sites": [["Sn", "2a", 0.0002, 0, 0.0042], ["Sn", "2a", 0.0592, 0.7475, 0.5074], ["Sn", "2a", 0.4724, 0.2474, 0.0554], ["Ge", "2a", 0.4535, 0.0237, 0.5594], ["O", "2a", 0.1711, 0.6674, 0.8574], ["O", "2a", 0.2388, 0.5762, 0.3614], ["O", "2a", 0.2818, 0.0888, 0.799], ["O", "2a", 0.3212, 0.094, 0.2869], ["O", "2a", 0.4235, 0.8492, 0.5583]], "relaxed_in": "r²SCAN", "starting_structure": "a calculated one from the Open Quantum Materials Database"}, "values": {"sites": {"Sn1": {"Vzz_1e21_V_per_m2": -22.0, "asymmetry": 0.94}, "Sn2": {"Vzz_1e21_V_per_m2": -25.2, "asymmetry": 0.12}, "Sn3": {"Vzz_1e21_V_per_m2": -24.2, "asymmetry": 0.35}, "Ge": {"Vzz_1e21_V_per_m2": 3.31, "asymmetry": 0.67, "isotope": "73Ge", "quadrupole_coupling_size_MHz": 15.7, "highest_NQR_line_MHz": 2.52}, "O1": {"Vzz_1e21_V_per_m2": -7.08, "asymmetry": 0.46, "Vzz_axis": "at 85° to its shortest bond (to Sn)", "isotope": "17O", "quadrupole_coupling_size_MHz": 4.39, "highest_NQR_line_MHz": 1.27}, "O2": {"Vzz_1e21_V_per_m2": 9.33, "asymmetry": 0.84, "Vzz_axis": "towards a neighbouring Ge", "isotope": "17O", "quadrupole_coupling_size_MHz": 5.77, "highest_NQR_line_MHz": 1.57}, "O3": {"Vzz_1e21_V_per_m2": 8.29, "asymmetry": 0.79, "Vzz_axis": "towards a neighbouring Ge", "isotope": "17O", "quadrupole_coupling_size_MHz": 5.13, "highest_NQR_line_MHz": 1.4}, "O4": {"Vzz_1e21_V_per_m2": 9.32, "asymmetry": 0.71, "Vzz_axis": "towards a neighbouring Ge", "isotope": "17O", "quadrupole_coupling_size_MHz": 5.77, "highest_NQR_line_MHz": 1.6}, "O5": {"Vzz_1e21_V_per_m2": 9.38, "asymmetry": 0.35, "Vzz_axis": "towards a neighbouring Ge", "isotope": "17O", "quadrupole_coupling_size_MHz": 5.81, "highest_NQR_line_MHz": 1.7}}}, "ground_state": {"method": "r²SCAN", "program": "dft", "energy_above_hull_meV_per_atom": 90, "magnetic_order": "none"}, "notes_on_the_results": {"notes": ["By Löwdin's projections, O2's p orbital along the axis of Vzz holds 1.52 electrons, and the two across it 1.76 each on average; O4's p orbital along the axis of Vzz holds 1.52 electrons, and the two across it 1.76 each on average; O5's p orbital along the axis of Vzz holds 1.53 electrons, and the two across it 1.76 each on average. These counts move charge from anions to cations, so they compare only between sites with like neighbours, and to about 0.03 electron. In our tests such counts followed large changes of a gradient, but not always those of about 10%.", "Where the asymmetry is near 1, Vzz's sign and axis say little."]}, "run_times": {"this_property": ["r²SCAN single point with electric field gradients (18 atoms, 144 k-points): 16 s on 16 vCPUs (AMD EPYC).", "r²SCAN single point (18 atoms, 144 k-points): 22 s on 16 vCPUs (AMD EPYC).", "Together these used 10 vCPU-minutes."]}}